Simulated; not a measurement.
{"formula": "Ag10Ge4O13", "space_group": "P-1", "property": "relaxed structure and formation energy", "method": {"name": "r²SCAN", "program": "dft", "known_error": "On oxides and halides in our tests, it missed measured formation enthalpies by 0.07 eV per atom and volumes by 1% on average. Its competing phases and elements may have used any of our builds. Put on one zero, their energies agreed within 0.13 meV per atom in nine of ten, but about one magnetic run in fifty ended in another state."}, "notes": ["A learned potential took the relaxation's first steps, and DFT finished it. No distortion of lower symmetry was looked for, except any that an order of spins or orbitals brings, so the crystal may be unstable against one.", "The hull is built from a list of measured and predicted phases of these elements, in the same method. Most of those were relaxed by a learned potential and then loosely by DFT, which in a few left the potential's cell as it was.", "In our tests the cohesive energies of 22 transition metals missed by 0.4 eV per atom on average, and a compound carries its elements' errors in proportion.", "A label such as Ag1 counts that element's sites, in the structure's order.", "The formation energy is relative to fcc Ag, diamond Ge and O₂ molecules.", "Our list of phases has no other structure of this formula, so none was compared.", "r²SCAN puts Cu's and Ag's filled d levels too high, so such a compound's gap is typically 0.8 to 1.5 eV too narrow, and can close."], "caution": "Some of these results are doubtful; see the notes after them.", "structure": {"cell": {"a": 8.205, "b": 9.31, "c": 11.543, "alpha": 111.75, "beta": 97.93, "gamma": 102.54}, "sites": [["Ag", "2i", 0.0069, 0.1947, 0.0745], ["Ag", "2i", 0.1257, 0.5988, 0.1309], ["Ag", "2i", 0.1549, 0.4006, 0.4284], ["Ag", "2i", 0.1782, 0.7094, 0.4146], ["Ag", "2i", 0.2189, 0.1582, 0.56], ["Ag", "2i", 0.299, 0.0715, 0.06], ["Ag", "2i", 0.3221, 0.3658, 0.9308], ["Ag", "2i", 0.388, 0.7723, 0.0418], ["Ag", "2i", 0.4263, 0.2672, 0.407], ["Ag", "2i", 0.4316, 0.8637, 0.3216], ["Ge", "2i", 0.0773, 0.964, 0.2512], ["Ge", "2i", 0.2098, 0.5667, 0.7475], ["Ge", "2i", 0.2604, 0.9077, 0.7306], ["Ge", "2i", 0.4418, 0.509, 0.2515], ["O", "2i", 0.0099, 0.7809, 0.1161], ["O", "2i", 0.1082, 0.3853, 0.6145], ["O", "2i", 0.1066, 0.9995, 0.6902], ["O", "2i", 0.1295, 0.7193, 0.7199], ["O", "2i", 0.1739, 0.5758, 0.8945], ["O", "2i", 0.1813, 0.1302, 0.2222], ["O", "2i", 0.2113, 0.9568, 0.3796], ["O", "2i", 0.262, 0.418, 0.1212], ["O", "2i", 0.3747, 0.8795, 0.6139], ["O", "2i", 0.3848, 0.5571, 0.3983], ["O", "2i", 0.3889, 0.0154, 0.8871], ["O", "2i", 0.4248, 0.3206, 0.7572], ["O", "2i", 0.436, 0.6324, 0.761]], "relaxed_in": "r²SCAN", "before_relaxation": {"source": "a calculated one from the Materials Cloud three-dimensional crystals database, as copied in the data set Massive Atomic Diversity", "space_group": "P-1", "cell": {"a": 8.125, "b": 9.235, "c": 11.465, "alpha": 111.47, "beta": 97.69, "gamma": 102.96}, "sites": [["Ag", "2i", 0.0084, 0.1848, 0.0696], ["Ag", "2i", 0.1265, 0.6009, 0.1325], ["Ag", "2i", 0.1543, 0.4015, 0.4339], ["Ag", "2i", 0.1815, 0.7051, 0.4121], ["Ag", "2i", 0.2274, 0.1581, 0.559], ["Ag", "2i", 0.3025, 0.0694, 0.059], ["Ag", "2i", 0.3271, 0.3702, 0.9352], ["Ag", "2i", 0.3881, 0.7709, 0.042], ["Ag", "2i", 0.4242, 0.2683, 0.4058], ["Ag", "2i", 0.4325, 0.8632, 0.3183], ["Ge", "2i", 0.0776, 0.9631, 0.2517], ["Ge", "2i", 0.2073, 0.5635, 0.7488], ["Ge", "2i", 0.2602, 0.9053, 0.7296], ["Ge", "2i", 0.4408, 0.509, 0.2519], ["O", "2i", 0.005, 0.7773, 0.1154], ["O", "2i", 0.1057, 0.3779, 0.6152], ["O", "2i", 0.1075, 0.9996, 0.687], ["O", "2i", 0.1222, 0.7166, 0.7214], ["O", "2i", 0.1741, 0.5717, 0.8982], ["O", "2i", 0.186, 0.1311, 0.2214], ["O", "2i", 0.2128, 0.9544, 0.3811], ["O", "2i", 0.2573, 0.4175, 0.1209], ["O", "2i", 0.3767, 0.8759, 0.6115], ["O", "2i", 0.385, 0.557, 0.4014], ["O", "2i", 0.3935, 0.0119, 0.8872], ["O", "2i", 0.4214, 0.3193, 0.7587], ["O", "2i", 0.4367, 0.6349, 0.7609]]}}, "values": {"formation_energy_eV_per_atom": -0.878, "energy_above_hull_meV_per_atom": 22, "cohesive_energy_eV_per_atom": 3.88, "band_gap_eV": 0.28, "gap_is_direct": false, "least_direct_gap_eV": 0.32, "density_g_per_cm3": 6.75, "volume_Å3_per_atom": 14.37, "magnetic_order": "none", "dimensions_of_bonding": 3, "is_polar": false, "nearest_neighbours_Å": {"Ge–O": 1.72, "Ag–O": 2.14}, "neighbours": {"Ag1": "5 O at 2.28 to 2.80 Å and 2 Ag at 2.87 Å", "Ag2": "4 O (2 at 2.16 to 2.19 and 2 at 2.55 to 2.75 Å, the nearest two 171° apart) and 4 Ag at 2.94 to 3.05 Å", "Ag3": "4 O (3 at 2.27 to 2.44 and 1 at 2.83 Å) and 2 Ag at 2.77 and 2.90 Å [AgO₄, with angles of 74 to 129°; 1 more O at 3.34 Å]", "Ag4": "4 O at 2.25 to 2.45 Å and 3 Ag (1 at 2.83, 1 at 2.90 and 1 at 2.98 Å) [AgO₄, with angles of 82 to 127°]", "Ag5": "4 O at 2.21 to 2.59 Å and 2 Ag at 2.91 and 3.08 Å [AgO₄, with angles of 82 to 135°]", "Ag6": "4 O (2 at 2.14 to 2.17 and 2 at 2.90 to 2.92 Å, the nearest two 173° apart) and 3 Ag (2 at 2.87 and 1 at 2.97 Å) [AgO₄, with angles of 73 to 173°; 1 more O at 3.13 Å]", "Ag7": "4 O (2 at 2.21 to 2.22 and 2 at 2.64 to 2.65 Å, the nearest two 171° apart) and 2 Ag at 2.97 and 3.15 Å [AgO₄, with angles of 74 to 171°]", "Ag8": "2 O at 2.18 and 2.19 Å (155° apart) and 4 Ag (1 at 2.94 and 3 at 2.97 Å)", "Ag9": "6 O at 2.31 to 2.92 Å and 2 Ag at 2.77 and 2.91 Å", "Ag10": "3 O (1 at 2.25, 1 at 2.27 and 1 at 2.35 Å) and 4 Ag at 2.83 to 3.08 Å", "Ge1, Ge2, Ge3 and Ge4": "4 O at 1.72 to 1.80 Å [GeO₄ tetrahedron, angles 103 to 117°]", "O1 and O11": "1 Ge at 1.74 to 1.75 Å and 3 Ag (2 at 2.14 to 2.28 and 1 at 2.65 to 2.90 Å)", "O2, O8, O9 and O12": "1 Ge at 1.72 to 1.77 Å and 3 Ag at 2.19 to 2.44 Å", "O3": "2 Ge at 1.77 and 1.78 Å (132° apart) and 1 Ag at 2.59 Å", "O4 and O13": "2 Ge at 1.79 to 1.80 Å (119 to 125° apart) and 2 Ag at 2.44 to 2.92 Å", "O5": "1 Ge at 1.74 Å and 5 Ag (1 at 2.19 and 4 at 2.55 to 2.80 Å)", "O6, O7 and O10": "1 Ge at 1.74 to 1.77 Å and 4 Ag (3 at 2.17 to 2.45 and 1 at 2.83 to 2.92 Å)"}, "shortest_distances_of_other_pairs_Å": {"Ge–Ge": 3.09, "Ag–Ge": 3.12}, "lowest_mixture_of_other_formulas": [{"formula": "Ag4GeO4", "space_group": "P4_2/n", "share_of_atoms": 0.833, "formation_energy_eV_per_atom": -0.717, "structure_is_by_analogy": true}, {"formula": "GeO2", "space_group": "P4_2/mnm", "share_of_atoms": 0.167, "formation_energy_eV_per_atom": -1.818, "structure_is_from": "the Materials Project"}], "energy_above_that_mixture_meV_per_atom": 22}, "notes_on_the_results": {"notes": ["With a gap as narrow as this crystal's, r²SCAN can put the wrong valley lowest, as it does in Ge.", "Through its 2 to 6 O, each Ag shares edges with 0 to 5 Ag and 0 to 2 Ge, and corners with 2 to 8 Ag (Ag–O–Ag 67 to 163°) and 2 to 5 Ge. Through their 4 O, Ge1 and Ge4 each share an edge with 1 Ag, and corners with 10 Ag and 1 Ge (Ge–O–Ge 119 to 132°). Through its 4 O, Ge2 shares an edge with 1 Ag, and corners with 10 Ag and 2 Ge (Ge–O–Ge 119 to 125°). Through its 4 O, Ge3 shares corners with 9 Ag and 2 Ge (Ge–O–Ge 125 to 132°).", "The Ag₄GeO₄ in the mixture lies 17 meV per atom below a measured form, which is in space group P-1 (COD 8103406).", "No lower state came from starting with parallel or opposed spins.", "The band gap is indirect, from a point near k = (0, 0.28, −0.5) to Γ. At their nearest, the two edges' k-points lie 0.29 Å⁻¹ apart. The least direct gap lies at Γ. Here k is in the reciprocal axes of the conventional cell."]}, "run_times": {"relaxation_and_ground_state": ["The learned potential PET-MAD, first guess at the structure, which DFT may not use (54 atoms): 26 s on 4 vCPUs (Intel Xeon).", "r²SCAN single point (54 atoms, 18 k-points, spin-polarised): 4 s on one H100 GPU.", "r²SCAN single point (54 atoms, 64 k-points): 54 s on 16 vCPUs (AMD EPYC).", "r²SCAN single point, 5 runs (54 atoms): from 30 s (18 k-points, light settings) to 6.3 min (18 k-points, spin-polarised, light settings) on 4 vCPUs (AMD EPYC), summing to 12 min.", "r²SCAN relaxation (54 atoms, 36 k-points, 8 steps): 46 s on 16 vCPUs (Intel Xeon 6975P-C).", "r²SCAN single point with band energies, 2 runs (54 atoms, 36 k-points): 35 s (bands at 30 k-points) and 60 s (bands at 117 k-points) on 16 vCPUs (AMD EPYC).", "Together these used 1.7 vCPU-hours and 4 s of an H100."]}}